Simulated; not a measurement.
{"formula": "Y2C", "space_group": "Cmcm", "property": "optical response and colour of a metal", "method": {"name": "r²SCAN", "program": "dft", "known_error": "In our tests on 21 metals, its reflectance near 633 nm missed the measured one by 4 percentage points in the median, but by 19 to 28 in copper, TiN and AuAl₂, and in an earlier test by 38 in VN."}, "notes": ["The spectrum is that of independent particles, without local fields or spin–orbit coupling. The free electrons' damping isn't calculated, but taken as 0.1 eV. The transitions between bands are smeared by 0.1 eV, and their lifetimes, which would smooth peaks and dips, are left out.", "A reflectance is a flat surface's at normal incidence, and the colour is that of its mirror reflection in daylight. They and ε are means over polarisations. The film is free-standing and has that mean ε, and the sunlight is AM1.5G. The sphere is far smaller than the wavelength, and a value for a range is a mean over photon energy.", "These are the figures of the magnetic order that is given, and can change much with that order. The plasma energy and colour can be far off if the moments are false.", "The lowest plasmon is taken as the first energy at which ε₁ rises through zero with an ε₂ under 2, or under 5 if that zero is sharp. The strongest peak of energy loss can lie far higher. Over 8 eV ε₁ often grazes zero, so the plasmon can be many eV wide, and another zero could have counted. Its energy hasn't been tested against measurement.", "The remaining notes are on the crystal's structure and ground state.", "r²SCAN can give a metal moments that are too large, or that the real one lacks, and can choose the wrong order."], "values": {"unscreened_plasma_energy_of_free_electrons_eV": 1.84, "least_unscreened_plasma_energy_over_polarisations_eV": 1.39, "polarisation_of_plasmon_and_onset": "along a", "lowest_plasmon_eV": 11.65, "interband_onset_eV": null, "reflectance_percent": {"450 nm": 33, "550 nm": 36, "633 nm": 39, "650 nm": 39}, "permittivity_at_633_nm": {"ε1": 3.9, "ε2": 11}, "interband_ε2": {"0.5 eV": 13, "0.75 eV": 14, "1 eV": 12, "1.25 eV": 14, "1.5 eV": 12, "2 eV": 11, "3 eV": 7.5, "5 eV": 5.7}, "colour_CIELAB": {"L*": 67, "a*": 2, "b*": 4, "C*": 5}, "sunlight_absorbed_by_an_opaque_piece_percent": 61, "daylight_through_a_10_nm_film_percent": 44, "width_of_hyperbolic_range_eV": 0.0, "absorption_of_a_small_sphere_in_water_um2_per_um3": {"400 to 700 nm": 18, "700 to 1350 nm": 6.6}, "mean_interband_ε2_from_800_to_2500_nm": 13}, "structure": {"cell": {"a": 3.572, "b": 15.439, "c": 5.138}, "sites": [["Y", "4c", 0, 0.0828, 0.25], ["Y", "4c", 0, 0.3, 0.25], ["C", "4c", 0, 0.6871, 0.25]], "relaxed_in": "r²SCAN", "starting_structure": "a calculated one from the Alexandria database"}, "ground_state": {"method": "r²SCAN", "program": "dft", "energy_above_hull_meV_per_atom": 84, "magnetic_order": "ferromagnetic", "kind_of_order_is_decided_in_this_method": false}, "notes_on_the_results": {"notes": ["The free electrons' plasma energy is 1.84 eV (2.0 along a, 1.4 along b and 2.0 along c). The plasmon is given for light polarised along a, where the crystal conducts best. That polarisation's ε₁ first rises through zero at 0.36 eV, but with an ε₂ of 14 that is too damped to count as a plasmon. The lowest zero that is sharp, or has little loss, is the plasmon at 11.65 eV.", "Up to 8 eV, the mean ε₂ of the transitions between bands has local peaks of 14 at 0.8 eV and 6.2 at 6.2 eV. For light polarised along a, the ε₂ of the transitions between bands is already over 1 at 0.3 eV, the lowest energy that is looked at, so no onset is given. A clear window, in which it stays under 1 just above the plasmon, is looked for only where the plasmon lies under 5 eV.", "At 633 nm, by axis, ε is 4.5 + 12i along a, 5.8 + 7.9i along b and 1.4 + 13i along c. Depending on the polarisation, it reflects 40% along a, 32% along b and 45% along c, a contrast of 13 points.", "The absorption of a small sphere of it in water has no strong, clear peak between 0.5 and 5 eV, but rises to 55 μm² per μm³ by 5 eV. The sphere's plasmon needs ε₁ near −3.5 and a small ε₂.", "From 6.22 eV to 7.25 eV, ε₁ is negative for one polarisation and positive for another, and that is the widest of several such stretches. But to count as hyperbolic it has to be larger in size than ε₂ in both, and no such range is 0.05 eV wide. Within that stretch it comes nearest at 6.60 eV, where ε is 0.06 + 5.3i along a, −1.5 + 6.9i along b and 1.0 + 5.0i along c.", "The remaining notes are on the crystal's structure and ground state.", "The crystal lies 84 meV per atom above another structure of this formula, a measured one (COD 1531888) in space group R-3m."]}, "run_times": {"this_property": ["r²SCAN single point with independent-particle optics (6 atoms, 756 k-points, 378-point k-mesh for the optics, 89 bands, k·p interpolation between the k-points, spin-polarised): 38 s on 16 vCPUs (AMD EPYC)."]}}